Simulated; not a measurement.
{"formula": "LaZnBi2", "space_group": "P4/nmm", "property": "plasma frequency and Fermi velocity", "method": {"name": "r²SCAN+rVV10", "program": "The DFT code and BoltzTraP2 26.3.1", "known_error": "In our tests on 28 metals, its plasma frequencies missed the measured ones by 13% in the median and were mostly too high, most of all in the magnets Fe and FeSn, at 1.7 and 2.6 times the measured."}, "notes": ["BoltzTraP2 interpolated the bands from 1470 irreducible k-points. The sums over the Fermi surface are at 300 K, without spin–orbit coupling. The plasma frequency is Drude's, unscreened. All electrons are taken to have one mean free path λ, which isn't calculated. Correlations that make electrons heavier are left out."], "structure": {"origin_choice": 2, "cell": {"a": 4.72, "c": 9.947}, "sites": [["La", "2c", 0.25, 0.25, 0.2491], ["Zn", "2a", 0.75, 0.25, 0], ["Bi", "2b", 0.75, 0.25, 0.5], ["Bi", "2c", 0.25, 0.25, 0.8357]], "relaxed_in": "r²SCAN+rVV10", "starting_structure": "a calculated one from the Alexandria database"}, "values": {"plasma_frequency_eV": 4.56, "rms_fermi_velocity_1e5_m_per_s": 7.8, "resistivity_times_mean_free_path_1e-16_ohm_m2": 20.4, "lowest_plasma_frequency_eV": 1.42, "highest_plasma_frequency_eV": 5.49, "resistivity_times_mean_free_path_along_best_axis_1e-16_ohm_m2": 14.2, "resistivity_times_mean_free_path_along_worst_axis_1e-16_ohm_m2": 155}, "ground_state": {"method": "r²SCAN+rVV10", "program": "dft", "energy_above_hull_meV_per_atom": 80, "magnetic_order": "none"}, "notes_on_the_results": {"notes": ["The plasma frequency is 5.49 eV in the ab plane and 1.42 along c, with a root mean square of 4.56. On their own k-mesh, these sums have 0.36 states per eV and atom at the Fermi level.", "The resistivity times λ is 14.2 × 10⁻¹⁶ Ω m² in the ab plane and 155 along c, with a harmonic mean of 20.4."]}, "run_times": {"this_property": ["r²SCAN+rVV10 single point with band energies (8 atoms, 196 k-points, bands at 50 k-points): 23 s on 4 vCPUs (Intel Xeon).", "r²SCAN+rVV10 single point with band energies, 8 runs (8 atoms, 196 k-points): from 10 s (bands at 320 k-points) to 38 s (bands at 1,470 k-points) on 16 vCPUs, summing to 2.6 min.", "BoltzTraP2, band interpolation and Boltzmann transport, 5 runs (8 atoms, 4 bands): from 6 s (50 irreducible k-points) to 15 s (1,470 irreducible k-points) on 4 vCPUs (Intel Xeon), summing to 40 s.", "Together these used 46 vCPU-minutes."]}}